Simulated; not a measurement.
{"material": "amorphous SiO₂/largely crystalline HfO₂ with an oxide layer of 50% Tm and 50% Zr", "family": "dipole layers between amorphous silica and largely crystalline hafnia", "design": {"dopant": "Tm", "codopant": "Zr", "share": 50}, "added_cations_1e14_per_cm2": {"Tm": 3.63, "Zr": 3.63}, "method": "Learned potentials made this structure. NEP89 quenched the two films, and PET-MAD relaxed them, and then, with every mass set to 25 u, melted the middle of the stack at 5000 K, held it at 3200 K for 4.5 ps, cooled it to 1400 K in 9 ps and then to 100 K, and relaxed it. r²SCAN in our DFT code at 500 eV (PAW, Γ point, dipole correction) then relaxed it for up to 12 steps, towards 0.12 eV/Å. Atoms tagged 0 stayed where the potentials put them, and those tagged 2 moved as one body. The undoped stacks' and crystalline oxides' values were calculated beforehand in our DFT code, with the same PAW files. A threshold shift is the vacuum step of a blank, which is the same stack with a layer of HfO₂, less this stack's. The learned potential is poor for open 4f shells, so it melted Lu in place of Tm, and only the DFT relaxation tells the two apart. There Tm is trivalent, with its 4f electrons held in the core, so their levels are left out of the gap.", "check_against_measurements": "This method missed its check: for six elements, differences between mean shifts were 0.32 V off, where 0.25 was allowed and predicting no change gives 0.44. That supports a large change's direction, and not its size. The other quantities are unchecked. No measured shift was compared for Tm. No measured shift was compared for Zr.", "limits": "There is no silicon channel, gate metal or fixed charge, and the layer was put at the interface by hand. The potentials have no explicit long-range electrostatics. PET-MAD's energies favour large dipoles more than r²SCAN's do, so it probably exaggerates differences between layers. The slab's free faces can set its gap. The melt's height is fixed by an assumed volume for each oxide, which the added thickness mostly repeats.", "note": "This is one small glass. Its step scatters from glass to glass by 0.6 to 1.2 V, depending on the layer, so only the mean of many is a prediction. A state's shares are as our DFT code divides it among the atoms, and another division would give other shares.", "caution": "Some of these results are doubtful; see the notes after them.", "zero_of_the_shifts": "The blank only adds HfO₂ to HfO₂, which should shift nothing, yet its vacuum step lies 0.26 ± 0.05 V from that of the stack with no layer, for an unknown cause. So the zero of these shifts is unsure by about that much, and those from the blank were mostly more negative than the measured ones. This layer's mean shift is negative from the blank and positive from the stack with no layer, so the calculation doesn't show which way it moves a threshold.", "threshold_shift_of_all_cells_V": {"mean": -0.135, "standard_error": 0.071, "cells": 128, "mean_from_the_stack_with_no_layer": 0.13}, "r2SCAN": {"vacuum_step_hafnia_less_silica_eV": -1.418, "slab_gap_eV": 4.108, "highest_filled_state_shares": {"Si": 0.02, "O": 0.95, "Hf": 0.01, "Zr": 0.01, "Tm": 0.01}, "lowest_empty_state_shares": {"Si": 0.0, "O": 0.4, "Hf": 0.6, "Zr": 0.01, "Tm": 0.0}, "threshold_shift_V": -0.208, "largest_force_left_eV_per_angstrom": 0.102, "dopants": {"Tm": {"effective_coordination_number": 4.8, "oxygen_bond_angstrom": 2.174, "share_of_its_oxygens_on_Si": 0.55, "share_of_its_oxygens_on_Hf": 0.45}, "Zr": {"effective_coordination_number": 4.72, "oxygen_bond_angstrom": 2.046, "share_of_its_oxygens_on_Si": 0.55, "share_of_its_oxygens_on_Hf": 0.4}}, "Si_O_Si_bridges": 39, "oxygens_on_one_Si": 18, "O_O_bonds": 0}, "structure_from_the_learned_potentials": {"cell_angstrom": [10.5, 10.5, 29.0], "elements": "Si Si O O Si O O Si O Si Si Si O O O O Si Si O O O O Si O O O O O Si O Si O O O O O Si O Si O Si O O O O O O O O O Si O Si Si Si Si O Si O O O O O Si Si O O O O O O Si O O O O O O Hf O O O O O Hf O O Hf O Hf O O Hf O O O Hf Hf O Hf Hf O O Hf O O O O Hf Hf O Hf Hf Hf O O O O Hf O O O O O O O Hf O Hf Hf O O Hf O O O O Hf Hf Hf O Hf O O O O O Zr O O O Tm Tm Tm O O O O Zr O Zr Tm O O Zr O", "tags": "1001111011100101110100101010010110101001110001111110100011100001001110101122122121122222211111211212222112122221212111122211111121222121212111221111111111111111111111", "positions_angstrom": [[5.76, 3.997, 13.987], [10.06, 7.42, 6.36], [2.42, 7.739, 7.498], [3.623, 7.998, 9.81], [10.154, 4.222, 15.257], [0.625, 3.712, 9.382], [7.126, 3.106, 10.56], [6.4, 3.985, 6.906], [5.313, 9.743, 10.081], [9.993, 1.388, 14.209], [6.389, 2.129, 11.605], [7.18, 6.887, 6.054], [9.618, 8.591, 7.412], [1.092, 7.977, 12.305], [2.889, 2.609, 8.422], [2.361, 1.163, 10.563], [0.11, 5.032, 10.293], [7.506, 4.467, 9.755], [6.654, 5.325, 5.964], [0.408, 6.681, 9.967], [2.307, 5.9, 5.702], [6.117, 7.909, 5.323], [3.413, 2.424, 11.019], [0.992, 3.598, 6.896], [3.855, 3.794, 10.162], [8.722, 7.001, 5.494], [4.726, 8.748, 15.446], [6.251, 1.048, 8.47], [8.091, 9.01, 7.776], [6.36, 2.706, 13.125], [3.432, 8.661, 8.348], [0.955, 9.5, 10.221], [9.101, 4.386, 16.48], [0.709, 1.144, 8.344], [8.984, 4.936, 10.16], [4.889, 4.062, 7.476], [5.597, 6.065, 11.627], [2.571, 5.163, 8.177], [4.986, 8.916, 5.948], [3.792, 9.22, 12.176], [1.665, 0.212, 9.363], [9.257, 8.408, 11.249], [0.806, 8.001, 5.456], [0.138, 6.085, 7.121], [6.625, 2.439, 6.325], [4.864, 1.739, 11.216], [7.135, 0.688, 11.179], [6.062, 5.303, 13.021], [0.774, 4.873, 11.723], [6.388, 5.508, 10.305], [4.614, 8.597, 10.993], [2.778, 10.134, 8.341], [0.28, 8.039, 10.873], [1.266, 2.675, 8.231], [3.678, 4.028, 8.542], [6.469, 0.862, 6.845], [5.881, 7.685, 11.553], [6.225, 9.415, 15.409], [9.687, 2.977, 14.342], [7.447, 4.266, 8.105], [7.717, 10.283, 6.789], [4.834, 8.659, 7.554], [3.55, 8.438, 5.261], [6.619, 0.051, 9.723], [1.484, 5.181, 6.951], [7.299, 7.582, 7.539], [9.667, 0.632, 15.579], [7.826, 9.575, 9.257], [5.576, 9.474, 18.261], [5.354, 0.035, 5.92], [9.227, 0.685, 12.956], [2.321, 7.546, 5.883], [2.863, 5.833, 17.803], [7.876, 7.862, 20.047], [3.738, 4.373, 23.688], [6.184, 7.867, 23.735], [10.418, 7.884, 19.782], [6.503, 6.116, 21.923], [7.62, 0.868, 22.203], [3.084, 10.246, 17.981], [3.782, 6.112, 21.727], [6.759, 9.559, 13.902], [2.877, 2.684, 18.083], [9.037, 9.615, 21.726], [7.621, 4.367, 22.209], [8.991, 7.868, 23.684], [3.737, 0.868, 23.678], [2.372, 7.865, 22.205], [6.179, 0.863, 23.728], [1.558, 4.222, 17.93], [10.432, 0.868, 19.854], [5.231, 4.28, 19.395], [9.45, 9.644, 19.67], [5.168, 7.642, 19.776], [8.985, 0.87, 23.68], [1.977, 1.184, 16.258], [1.268, 7.61, 18.17], [10.285, 6.115, 23.312], [7.591, 2.592, 18.055], [2.372, 4.367, 22.209], [5.037, 9.613, 23.307], [6.502, 2.618, 21.921], [1.257, 9.616, 21.925], [3.029, 9.91, 15.912], [0.429, 9.648, 18.023], [6.182, 4.362, 23.739], [0.146, 7.512, 16.42], [9.031, 2.621, 21.727], [5.034, 6.114, 23.315], [2.369, 0.867, 22.207], [3.782, 2.623, 21.728], [9.204, 6.218, 19.663], [7.623, 7.865, 22.209], [4.039, 2.707, 19.695], [1.253, 6.115, 21.918], [2.642, 0.889, 20.115], [0.203, 2.814, 18.432], [9.398, 8.524, 14.125], [9.065, 2.482, 19.596], [8.989, 4.373, 23.685], [3.785, 9.613, 21.722], [1.252, 2.616, 21.918], [1.189, 3.915, 15.904], [2.64, 7.949, 19.827], [3.578, 0.643, 14.275], [8.051, 6.24, 18.029], [1.47, 0.977, 18.371], [7.878, 0.834, 20.043], [10.284, 9.615, 23.314], [4.117, 5.95, 19.463], [0.934, 7.863, 23.735], [0.928, 0.867, 23.736], [5.034, 2.616, 23.314], [1.058, 1.355, 13.679], [0.932, 4.363, 23.735], [8.363, 4.355, 20.024], [3.741, 7.866, 23.677], [4.045, 9.545, 19.585], [10.283, 2.616, 23.312], [6.655, 7.776, 18.291], [2.62, 4.407, 20.052], [6.714, 0.671, 18.135], [6.508, 9.614, 21.915], [9.031, 6.118, 21.726], [10.282, 5.539, 14.366], [6.483, 4.223, 15.431], [7.168, 8.347, 16.242], [2.629, 2.269, 14.614], [2.498, 6.372, 14.44], [2.707, 8.101, 16.842], [2.823, 2.927, 12.431], [2.036, 10.031, 12.718], [3.942, 6.7, 15.989], [9.315, 9.204, 16.239], [5.21, 1.12, 19.415], [4.159, 3.881, 14.392], [4.013, 5.989, 11.591], [0.368, 5.716, 18.627], [8.352, 9.451, 12.721], [1.671, 9.204, 14.65], [0.659, 7.336, 14.396], [2.574, 5.116, 12.69], [5.494, 6.234, 17.553], [6.285, 0.37, 16.186], [7.298, 4.494, 17.212], [8.194, 9.688, 18.105]]}, "structure_after_r2SCAN": {"cell_angstrom": [10.5, 10.5, 29.0], "elements": "Si Si O O Si O O Si O Si Si Si O O O O Si Si O O O O Si O O O O O Si O Si O O O O O Si O Si O Si O O O O O O O O O Si O Si Si Si Si O Si O O O O O Si Si O O O O O O Si O O O O O O Hf O O O O O Hf O O Hf O Hf O O Hf O O O Hf Hf O Hf Hf O O Hf O O O O Hf Hf O Hf Hf Hf O O O O Hf O O O O O O O Hf O Hf Hf O O Hf O O O O Hf Hf Hf O Hf O O O O O Zr O O O Tm Tm Tm O O O O Zr O Zr Tm O O Zr O", "tags": "1001111011100101110100101010010110101001110001111110100011100001001110101122122121122222211111211212222112122221212111122211111121222121212111221111111111111111111111", "positions_angstrom": [[5.83, 4.039, 13.88], [10.06, 7.42, 6.36], [2.42, 7.739, 7.498], [3.639, 7.992, 9.797], [10.144, 4.164, 14.989], [0.644, 3.667, 9.387], [7.152, 3.13, 10.506], [6.4, 3.985, 6.906], [5.284, 9.763, 10.068], [10.059, 1.404, 13.894], [6.412, 2.138, 11.521], [7.18, 6.887, 6.054], [9.618, 8.591, 7.412], [1.145, 7.913, 12.123], [2.889, 2.609, 8.422], [2.372, 1.131, 10.53], [0.161, 5.011, 10.253], [7.564, 4.486, 9.729], [6.654, 5.325, 5.964], [0.514, 6.608, 9.818], [2.307, 5.9, 5.702], [6.117, 7.909, 5.323], [3.441, 2.39, 10.934], [0.992, 3.598, 6.896], [3.832, 3.837, 10.165], [8.722, 7.001, 5.494], [4.89, 8.752, 15.139], [6.251, 1.048, 8.47], [8.091, 9.01, 7.776], [6.358, 2.73, 13.026], [3.432, 8.661, 8.348], [0.96, 9.48, 10.153], [9.175, 4.253, 16.272], [0.709, 1.144, 8.344], [9.044, 4.928, 10.129], [4.889, 4.062, 7.476], [5.744, 6.149, 11.574], [2.571, 5.163, 8.177], [4.986, 8.916, 5.948], [3.779, 9.184, 12.155], [1.656, 0.206, 9.326], [9.285, 8.253, 11.015], [0.806, 8.001, 5.456], [0.138, 6.085, 7.121], [6.625, 2.439, 6.325], [4.904, 1.741, 11.073], [7.164, 0.708, 11.121], [6.192, 5.374, 12.966], [0.841, 4.885, 11.672], [6.495, 5.576, 10.255], [4.636, 8.583, 10.986], [2.778, 10.134, 8.341], [0.326, 7.955, 10.715], [1.266, 2.675, 8.231], [3.678, 4.028, 8.542], [6.469, 0.862, 6.845], [5.998, 7.772, 11.512], [6.372, 9.445, 15.109], [9.671, 2.981, 13.982], [7.447, 4.266, 8.105], [7.717, 10.283, 6.789], [4.834, 8.659, 7.554], [3.55, 8.438, 5.261], [6.599, 0.048, 9.71], [1.484, 5.181, 6.951], [7.299, 7.582, 7.539], [9.678, 0.676, 15.259], [7.808, 9.568, 9.256], [5.814, 9.463, 17.933], [5.354, 0.035, 5.92], [9.474, 0.587, 12.605], [2.321, 7.546, 5.883], [3.11, 5.77, 17.415], [8.162, 7.868, 19.696], [4.062, 4.357, 23.32], [6.507, 7.851, 23.367], [10.684, 7.85, 19.445], [6.827, 6.099, 21.555], [7.944, 0.851, 21.835], [3.309, 10.214, 17.65], [4.106, 6.096, 21.359], [6.867, 9.633, 13.596], [3.134, 2.68, 17.668], [9.361, 9.599, 21.358], [7.945, 4.35, 21.841], [9.315, 7.852, 23.316], [4.061, 0.852, 23.31], [2.696, 7.848, 21.837], [6.502, 0.847, 23.36], [1.781, 4.192, 17.513], [10.677, 0.843, 19.514], [5.551, 4.225, 18.847], [9.706, 9.612, 19.311], [5.451, 7.614, 19.442], [9.309, 0.853, 23.312], [2.028, 1.109, 16.007], [1.511, 7.566, 17.837], [10.609, 6.099, 22.944], [7.8, 2.537, 17.788], [2.696, 4.35, 21.841], [5.36, 9.597, 22.939], [6.826, 2.601, 21.553], [1.581, 9.6, 21.557], [3.141, 9.864, 15.609], [0.667, 9.62, 17.692], [6.506, 4.346, 23.371], [0.301, 7.462, 16.178], [9.354, 2.604, 21.359], [5.358, 6.098, 22.947], [2.692, 0.851, 21.839], [4.105, 2.607, 21.36], [9.466, 6.2, 19.295], [7.947, 7.849, 21.84], [4.3, 2.693, 19.296], [1.577, 6.099, 21.55], [2.928, 0.911, 19.76], [0.483, 2.811, 18.152], [9.49, 8.5, 13.86], [9.312, 2.459, 19.239], [9.313, 4.357, 23.317], [4.109, 9.597, 21.354], [1.576, 2.6, 21.55], [1.235, 3.842, 15.541], [2.926, 7.898, 19.47], [3.698, 0.671, 14.085], [8.265, 6.231, 17.704], [1.7, 0.957, 18.065], [8.158, 0.791, 19.704], [10.608, 9.599, 22.946], [4.398, 5.937, 19.048], [1.257, 7.847, 23.367], [1.252, 0.851, 23.368], [5.358, 2.6, 22.946], [1.152, 1.394, 13.495], [1.256, 4.347, 23.367], [8.591, 4.343, 19.653], [4.065, 7.85, 23.309], [4.304, 9.525, 19.228], [10.607, 2.6, 22.944], [6.914, 7.792, 17.949], [2.976, 4.39, 19.693], [6.953, 0.656, 17.794], [6.832, 9.598, 21.547], [9.355, 6.101, 21.358], [10.217, 5.537, 14.178], [6.526, 4.189, 15.328], [7.352, 8.382, 15.901], [2.717, 2.268, 14.446], [2.552, 6.346, 14.218], [2.93, 8.04, 16.508], [2.894, 2.902, 12.344], [1.96, 10.011, 12.508], [4.172, 6.658, 15.605], [9.543, 9.231, 15.927], [5.464, 1.102, 19.08], [4.218, 4.013, 14.225], [4.164, 6.106, 11.509], [0.637, 5.664, 18.306], [8.452, 9.404, 12.456], [1.658, 9.204, 14.457], [0.72, 7.246, 14.158], [2.726, 5.086, 12.507], [5.707, 6.266, 17.233], [6.427, 0.396, 15.882], [7.368, 4.475, 17.097], [8.417, 9.663, 17.766]]}, "notes_on_the_results": {"known_limit": "Where our DFT code holds a lanthanide's 4f shell in the core, it uses pslibrary's PAW files with an added f projector. That projector was set by agreement with VASP, so a repeat in VASP isn't wholly independent. "}, "run_times": ["melt and quench of 2 cells with the learned potential PET-MAD, 64 runs (166 atoms): 2,627 to 6,850 s each on 4 vCPUs (AMD EPYC, Intel Xeon).", "r²SCAN relaxation in our DFT code, 128 runs (166 atoms): 137 to 1,995 s each on 16 vCPUs (AMD EPYC, Intel Xeon).", "HSE06 single point in our DFT code, 4 runs (166 atoms): 693 to 1,357 s each on 16 vCPUs (AMD EPYC, Intel Xeon)."]}